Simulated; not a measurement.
{"subject": "Diffusion of one Co adatom on Rh(111) with a quarter monolayer of C", "series": ["Adatoms on Rh(111) with a quarter monolayer of C, in which the adatom changes", "Co adatoms on Rh(111), with a quarter monolayer of an adsorbate, in which the adsorbate changes"], "substrate": "The cell has Rh₆₄C₄ and one adatom, in 10.69 × 10.69 Å at 60°, and is 23.4 Å high. It was cut from the fcc crystal (a = 3.780 Å in PBEsol), with close-packed rows along x, and its lowest 32 atoms are held. The added element's arrangement is a chosen model, p(2×2) and begun in the fcc hollows, and wasn't compared with others, such as mixed, clustered or misfitted ones. The clean slab was relaxed in each semilocal method, also from one random shake, which found nothing lower by over 0.02 eV. The lowest site's slab was also relaxed without its adatom. It ended under that clean slab, by 1.17 eV in PBEsol (with atoms moved by up to 1.6 Å), 1.12 eV in r²SCAN+rVV10 (with atoms moved by up to 1.6 Å) and 1.06 eV in RPBE (with atoms moved by up to 1.6 Å). So there adsorption energies count from that reconstructed layer, which this cell's size may select, and whose arrangement the site may or may not share. The clean surface's other values, the changes from it and the names of places are of the first structure. No other reconstruction was tried, whatever the real face does.", "method": {"PBEsol": "Plane-wave PAW in the DFT code, with a cutoff of 420 eV (the middle of a smooth one), 3 × 3 k-points centred on Γ, Gaussian smearing of 0.15 eV extrapolated to zero, and a dipole correction. Spin is collinear, with a free moment. Each site and saddle is converged to 0.03 eV/Å on DFT's own forces, and each saddle's DFT curvature along its path is negative or nearly zero, unless a doubt says otherwise. Forces had an SCF tolerance of 1e-6 eV an atom, which is looser than the default. Each energy had the default, and the program's search for lower electronic states. In a magnetic slab that search keeps the order of the slab's moments.", "r²SCAN+rVV10": "Converged in the same way at its own lattice constant (+0.2%), with a cutoff of 510 eV. PBEsol's points didn't give its barriers, so it had a search of its own, from those paths.", "RPBE": "Converged in the same way at its own lattice constant (+1.9%), with a cutoff of 420 eV. Its points began at PBEsol's, and it had no search of its own for other sites or paths.", "search": "The learned potential PET-OMat-S v1.0.0, corrected to this case's 42 PBEsol points, proposed the structures. From 9 unlike places it found 29 sites and traced 204 paths between sites. Exchange with the surface's atoms isn't covered. Every energy here is DFT's, but which sites a saddle joins, and the stability of each point in other directions, rest on that corrected potential.", "left_out": "The energies have no zero-point or thermal part, and no spin–orbit coupling. The cell is neutral, and the surface has no defects but those named."}, "known_errors": ["No measurement on a strained, capped, alloyed or partly covered metal was compared. Against 87 measured barriers on flat faces, mostly of metals, r²SCAN+rVV10's median error is 26% (0.08 eV), more often too high than too low, which misses our mark of 20%. Between cases that share an adatom or a substrate and differ by over 0.1 eV, it has the right order in 169 of 186 pairs, with a mean error of 47% of the mean difference. The measurements have errors too, and those of different laboratories sometimes differ severalfold. On the 67 that all three have, the median errors are 25% in r²SCAN+rVV10, 26% in PBEsol and 19% in RPBE.", "Against 26 measured adsorption energies of metal atoms, nearly all on metals, r²SCAN+rVV10's median error is 26% (0.53 eV; always guessing the measured median gives 15%), and it binds too strongly in 21. That misses our mark of 10%.", "A harder search from other starts, begun on another potential, was made for 24 random cases of this sort. It changed none of 31 barriers by over 0.03 eV, and 2 more had a value in only one of the searches. Rearranged structures are only met by chance, and it met one over 0.1 eV below the usual search's lowest in 1 of those cases. In one its lowest site was 1.6 eV (20%) higher.", "In 15 random cases on flat metals, two more layers with a finer k-mesh and more vacuum changed barriers by a mean of 0.01 eV (2% of their mean size) and at most 0.03 eV, and adsorption energies by a mean of 0.04 eV (1% or less of their mean size) and at most 0.14 eV. In 1 case the larger cell gave no barrier. In one more the two cells' lowest sites were unlike structures, 2.8 eV apart.", "In 11 random cases on flat metals, a wider cell changed barriers by a mean of 0.01 eV (3% of their mean size) and at most 0.07 eV, and adsorption energies by a mean of 0.04 eV (1% of their mean size) and at most 0.11 eV. In one more the two cells' lowest sites were unlike structures, 1.1 eV apart."], "meanings": "An adsorption energy is from the clean slab and the free atom, and is negative where the atom binds. A barrier for hopping is the highest saddle on the lowest route that was found from the adatom's lowest site to a copy of it, less that site's energy. A structure counts as rearranged, and not as a site, if an atom of the slab has left its place, or if the adatom lies over 2 Å below where it would touch the slab from above (by covalent radii). The capping C isn't counted in that height, so a site may lie between the caps or under them. At a site the C may have moved to the next hollow, but not off the slab.", "doubts": ["Some of these results are doubtful; see the notes after them."], "energies_eV": {"barrier for hopping, in the easiest direction": {"PBEsol": 1.811, "r²SCAN+rVV10": 1.184, "RPBE": 1.455}, "adsorption energy": {"PBEsol": -5.716, "r²SCAN+rVV10": -4.706, "RPBE": -4.24}}, "agreement_between_methods": ["The barrier for hopping spans 0.627 eV among these 3 methods, or 42% of their mean size.", "The adsorption energy spans 1.476 eV among these 3 methods, or 30% of their mean size.", "They agree on the sign of each energy that more than one of them gives."], "rates_per_second": {"about": "At 25, 100, 250 and 400 °C, for crossing one copy of that saddle from the site that its barrier counts from, by transition-state theory with no tunnelling or recrossing. Every method takes PBEsol's prefactors, which treat the adatom alone, on a held slab, as a quantum harmonic oscillator. The prefactors haven't been checked against measurements, and an error of 0.1 eV in a barrier changes a rate 49-fold at 25 °C and 5.6-fold at 400 °C.", "hopping, in the easiest direction": {"prefactor": "8.6e12, 8.4e12, 8.2e12, 8.1e12 (from vibrations of 4.4, 8.4 and 8.8 THz at the site, and 4.6 and 8.8 THz across the saddle)", "PBEsol": "2.1e-18, 2.9e-12, 2.9e-5, 2.2e-1", "r²SCAN+rVV10": "8.3e-8, 8.5e-4, 3.2e1, 1.1e4", "RPBE": "2.2e-12, 1.9e-7, 7.9e-2, 1.0e2", "fastest_over_slowest": "4.0e10, 2.9e8, 1.1e6, 4.9e4"}}, "routes_in_PBEsol": {"barrier for hopping, in the easiest direction": "Routes of this height span the whole plane. On the corrected potential one of them has 6 moves, of 2.6, 0.1, 1.5, 0.0, 1.5 and 0.0 Å, and advances by (2.7, 4.6) Å. A move of under 0.3 Å is the surface's own rearrangement, such as a dimer's flip."}, "sites_and_saddles_in_PBEsol": {"lowest site": {"nearest_neighbours_A": "2 C at 1.78, 1 Rh at 2.53, 1 Rh at 2.54, 1 Rh at 2.56", "height_over_the_clean_slab's_outermost_atom_A": 0.92, "most_displaced_atom_of_the_slab": "C, by 1.56 Å, with its neighbours 1 Rh at 1.87, 2 Rh at 1.88 Å", "adatom's_Bader_charge_e": 0.55, "adatom's_Hirshfeld_moment_muB": 0.82, "cell's_moment_muB": 0.92, "atoms_around_the_adatom_A": "Co 0.00 0.00 0.00; C -1.43 0.70 -0.79; C 1.43 0.72 -0.78; Rh 0.00 1.62 -1.94; Rh 1.36 -0.82 -1.98; Rh -1.40 -0.84 -1.98; Rh -0.03 -3.03 -2.00; Rh 2.67 1.57 -1.93; Rh -2.69 1.55 -1.92"}, "saddle of the hop": {"energy_over_the_lowest_site_eV": 1.811, "nearest_neighbours_A": "1 C at 1.73, 1 Rh at 2.28", "height_over_the_clean_slab's_outermost_atom_A": 1.09, "most_displaced_atom_of_the_slab": "C, by 1.54 Å, with its neighbours 2 Rh at 1.87, 1 Rh at 1.88 Å", "adatom's_Bader_charge_e": 0.5, "adatom's_Hirshfeld_moment_muB": 1.41, "cell's_moment_muB": 1.32, "change_in_the_work_function_eV": -0.8, "adatom's_rough_share_of_the_motion_along_the_path": 0.96, "atoms_around_the_adatom_A": "Co 0.00 0.00 0.00; C 1.31 0.75 -0.85; Rh -0.16 -0.13 -2.27; Rh 1.19 2.24 -2.06; Rh 2.54 -0.06 -2.07; C -2.84 1.44 -1.14; Rh 1.15 -2.38 -2.11; Rh -1.44 2.25 -2.10; Rh -1.50 -2.36 -2.02; Rh -2.84 -0.17 -2.11"}, "other site 1": {"energy_over_the_lowest_site_eV": 0.125, "nearest_neighbours_A": "1 C at 1.78, 1 C at 1.79, 1 Rh at 2.51, 1 Rh at 2.55, 1 Rh at 2.56", "height_over_the_clean_slab's_outermost_atom_A": 0.92, "most_displaced_atom_of_the_slab": "C, by 1.55 Å, with its neighbours 1 Rh at 1.88, 2 Rh at 1.89 Å", "adatom's_Bader_charge_e": 0.56, "adatom's_Hirshfeld_moment_muB": 0.85, "cell's_moment_muB": 0.98, "atoms_around_the_adatom_A": "Co 0.00 0.00 0.00; C 1.45 0.70 -0.77; C -1.44 0.70 -0.80; Rh 0.00 1.58 -1.95; Rh 1.38 -0.85 -1.97; Rh -1.39 -0.83 -1.98; Rh 0.03 -3.09 -1.92; Rh 2.71 1.53 -1.92; Rh -2.73 1.55 -1.92"}, "other site 2": {"energy_over_the_lowest_site_eV": 2.016, "place": "an hcp hollow (above an atom of the second layer)", "nearest_neighbours_A": "1 C at 1.78, 1 Rh at 2.39, 2 Rh at 2.50", "height_over_the_clean_slab's_outermost_atom_A": 0.82, "most_displaced_atom_of_the_slab": "C, by 0.15 Å", "adatom's_Bader_charge_e": 0.49, "adatom's_Hirshfeld_moment_muB": 1.65, "cell's_moment_muB": 1.99, "atoms_around_the_adatom_A": "Co 0.00 0.00 0.00; C 1.43 -0.83 -0.66; Rh -1.23 0.71 -1.91; Rh 0.07 -1.66 -1.87; Rh 1.47 0.77 -1.87; Rh -2.52 -1.63 -1.80; Rh 0.15 3.00 -1.80; Rh 2.78 -1.60 -1.80; C -3.92 -0.84 -0.81; C -1.23 3.81 -0.81; Rh 0.09 -0.05 -4.09"}}, "in_the_other_searches": {"r²SCAN+rVV10": {"lowest site": {"nearest_neighbours_A": "1 C at 1.81, 1 C at 1.82, 1 Rh at 2.54, 1 Rh at 2.58, 1 Rh at 2.60", "size_of_the_adatom's_moment_muB": 1.57}, "saddle of the easiest hop": {"nearest_neighbours_A": "1 C at 2.04, 1 Rh at 2.30", "size_of_the_adatom's_moment_muB": 2.16}}}, "clean_surface": {"work_function_eV": {"PBEsol": 5.7, "r²SCAN+rVV10": 5.7, "RPBE": 5.46}, "top_layer's_d_band_centre_from_the_Fermi_level_eV": {"PBEsol": {"Rh": -1.94}}, "largest_Hirshfeld_moment_of_an_atom_muB": {"PBEsol": 0.0, "r²SCAN+rVV10": 0.65, "RPBE": 0.0}}, "free_atom": {"moment_muB": {"PBEsol": 3.0, "r²SCAN+rVV10": 3.0, "RPBE": 3.0}}, "notes_on_the_results": {"doubts": ["The search in PBEsol and r²SCAN+rVV10 stopped at its limit of paths or time, with rival routes untraced, so a barrier may be too high, and the direction that is called the easiest is only the easiest that was found.", "PBEsol converged on a lower saddle than the one given, which the search's last paths don't include, so it may have missed a lower route.", "The separate search in r²SCAN+rVV10 gave a lower barrier for hopping in the easiest direction. Its saddle isn't quite PBEsol's, so the difference may be a missed path's, and not the functional's.", "The clean slab is magnetic in r²SCAN+rVV10 (up to 0.65 μB on an atom), but not in PBEsol and RPBE. That magnetism may be an error of the functional, which its values then carry."]}, "run_times": ["r²SCAN+rVV10 relaxation of a bulk metal in the DFT code (1 atoms): 9 s on 8 vCPUs (AMD EPYC).", "r²SCAN+rVV10 relaxation of a clean slab (68 atoms): 1,146 s on 16 vCPUs (AMD EPYC).", "PBEsol relaxation of a bulk metal in the DFT code (1 atoms): 8 s on 8 vCPUs (AMD EPYC).", "PBEsol relaxation of a clean slab, 2 runs (68 atoms): 82 to 640 s each on 16 vCPUs (Intel Xeon).", "search for sites and paths on the learned potential PET-OMat-S v1.0.0 (69 atoms): 76 s on 8 vCPUs (AMD EPYC).", "PBEsol single points that steer the search in the DFT code, 10 runs (69 atoms): 52 to 596 s each on 16 vCPUs (AMD EPYC, Intel Xeon).", "search for sites and paths on the learned potential PET-OMat-S v1.0.0, corrected to the DFT points so far, 2 runs (69 atoms): 147 to 2,407 s each on 8 vCPUs (AMD EPYC).", "PBEsol points that settle a minimum, and its search for lower states, in the DFT code, 3 runs (69 atoms): 246 to 1,250 s each on 16 vCPUs (AMD EPYC, Intel Xeon).", "PBEsol points that settle a saddle, and its search for lower states, in the DFT code, 4 runs (69 atoms): 287 to 740 s each on 16 vCPUs (AMD EPYC, Intel Xeon).", "search for sites and paths on the learned potential PET-OMat-S v1.0.0, corrected to the DFT points so far, 10 runs (69 atoms): 1,502 to 10,387 s each on 16 vCPUs (AMD EPYC, Intel Xeon).", "PBEsol single point of a clean slab, with the search for lower states, in the DFT code (68 atoms): 219 s on 16 vCPUs (AMD EPYC).", "PBEsol states of a free atom in the DFT code (1 atoms): 26 s on 8 vCPUs (AMD EPYC).", "PBEsol single points for the adatom's vibrations in the DFT code, 2 runs (69 atoms): 495 to 929 s each on 16 vCPUs (AMD EPYC 9755).", "r²SCAN+rVV10 single point of a clean slab, with the search for lower states, in the DFT code (68 atoms): 856 s on 16 vCPUs (AMD EPYC 9755).", "r²SCAN+rVV10 states of a free atom in the DFT code (1 atoms): 152 s on 8 vCPUs (AMD EPYC).", "r²SCAN+rVV10 points that settle a minimum, and its search for lower states, in the DFT code, 2 runs (69 atoms): 734 to 906 s each on 16 vCPUs (AMD EPYC, Intel Xeon).", "r²SCAN+rVV10 points that settle a saddle, and its search for lower states, in the DFT code (69 atoms): 12,506 s on 16 vCPUs (Intel Xeon).", "r²SCAN+rVV10 single points that steer the search in the DFT code, 8 runs (69 atoms): 603 to 1,817 s each on 16 vCPUs (AMD EPYC 9755, Intel Xeon, Intel Xeon 6975P-C).", "r²SCAN+rVV10 single points that steer the search in the DFT code, 23 runs (69 atoms): 31 to 60 s each on one H100.", "r²SCAN+rVV10 points that settle a saddle, and its search for lower states, in the DFT code, 3 runs (69 atoms): 60 to 164 s each on one H100.", "r²SCAN+rVV10 points that settle a minimum, and its search for lower states, in the DFT code, 2 runs (69 atoms): 60 to 61 s each on one H100.", "RPBE relaxation of a bulk metal in the DFT code (1 atoms): 8 s on 8 vCPUs (AMD EPYC).", "RPBE relaxation of a clean slab, 2 runs (68 atoms): 82 to 278 s each on 16 vCPUs (AMD EPYC, Intel Xeon).", "RPBE single point of a clean slab, with the search for lower states, in the DFT code (68 atoms): 262 s on 16 vCPUs (AMD EPYC).", "RPBE states of a free atom in the DFT code (1 atoms): 30 s on 8 vCPUs (AMD EPYC).", "RPBE points that settle a minimum, and its search for lower states, in the DFT code, 2 runs (69 atoms): 525 to 612 s each on 16 vCPUs (Intel Xeon).", "RPBE points that settle a saddle, and its search for lower states, in the DFT code (69 atoms): 576 s on 16 vCPUs (AMD EPYC).", "PBEsol relaxation of a clean slab (68 atoms): 12 s on one H100.", "PBEsol single point of a clean slab, with the search for lower states, in the DFT code (68 atoms): 25 s on one H100.", "r²SCAN+rVV10 relaxation of a clean slab (68 atoms): 16 s on one H100.", "r²SCAN+rVV10 single point of a clean slab, with the search for lower states, in the DFT code (68 atoms): 36 s on one H100.", "RPBE relaxation of a clean slab (68 atoms): 11 s on one H100.", "RPBE single point of a clean slab, with the search for lower states, in the DFT code (68 atoms): 25 s on one H100."]}